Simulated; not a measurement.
{"step": "Hf(NH3)CpCl2* → Hf(NH3)CpCl* + Cl*", "abbreviations": {"Cp": "cyclopentadienyl, C5H5"}, "face": "HfN(100)", "about": "Part of a network of reactions for the thermal atomic layer deposition of HfN on itself. The slab was cut from the crystal at rev-vdW-DF2's lattice (a = 4.529 Å), and is 6.9 Å thick, with its lowest 50% of atoms held and Hf and N outermost. In rev-vdW-DF2 it had the lowest surface energy of 6 endings with the film's own formula, of 6 low-index faces that aren't polar, each in its smallest cell. In rev-vdW-DF2's tests of this slab with Cl, CO and an adatom, a finer k-mesh than the energies' moved an energy of adsorption by up to 0.02 eV (1.1%), a wider cell (where the site was the same) by 0.01 eV (0.6%), and more held layers by 0.07 eV (3.0%), where the percentages are of those energies' mean size. Its low work function can bring the program's warning of density in the vacuum, but 7.5 Å more vacuum moved the energies of NH₃, NH₂ and Br by at most 0.001 eV (0.1% of their binding). Vibrations are taken on a rigid slab, so by the reduced mass the stretch of a bond to one of its N, other than H's, can be a quarter or more too low.", "method": "Plane-wave PAW DFT in our DFT code. rev-vdW-DF2 made the structures and vibrations, from starts that learned potentials proposed, and r²SCAN+rVV10, optB88-vdW and RPBE are single points on those structures. optB88-vdW is close kin to rev-vdW-DF2, so their agreement shows little, and RPBE has no dispersion, so it binds large fragments too weakly. A star marks what is adsorbed. Each fragment is alone in its cell on a clean face, where a film that grows is crowded and rough. Energies are electronic, with no zero-point energy unless they say so. The slab is Hf40N40, with its lowest 40 atoms held, in a cell of 1.03 nm² by 25 Å, with a dipole correction. Its k-mesh is 2×2 shifted for structures and 3×3 for energies, which are extrapolated from a Gaussian smearing of 0.2 eV. Each energy had a search for lower electronic states. rev-vdW-DF2's also tested for a magnet, and the other methods have spin only where it found one. Wavenumbers are with the slab held still, so by the reduced mass the stretch of a bond to one of its atoms is too low, by up to about half where that atom is much the lighter. Reactants and products are each at their lowest found, and apart, from runs that aren't among those timed here. Atoms count as bonded within 1.22 times the sum of their covalent radii plus 0.1 Å, and hollows of different stacking aren't told apart.", "search": "The learned potential PET-MAD began 18 scans and 40 guesses with the bonds half made, and refined the lowest, which it also tried at 24 other places. Another learned potential climbed from 32 copies of the lowest tops. DFT tried 2 of the lowest paths, and a lower one may exist. Moves between sites and conformers are taken to be faster than the step. One calculator jumped between all these structures, which is the likely cause of any warning on its trajectory's energy.", "known_errors": ["Against 15 barriers of small molecules on Ru, Rh, Ir and NiAl, derived from measurements (three are those of functionals that match molecular beams, one of them RPBE), the mean absolute error was 0.41 eV (46% of the mean size) in rev-vdW-DF2, 0.50 (55%) in r²SCAN+rVV10, 0.35 (39%) in optB88-vdW and 0.16 (18%) in RPBE. On average rev-vdW-DF2 put the 7 from the gas 0.56 eV (77%) too low, the 5 splittings on the surface 0.29 eV (31%) too low and the 3 recombinations 0.28 eV (22%) too high. In rev-vdW-DF2, 29 differences between them of over 0.2 eV (0.87 on average) were 58% off, and 86% had the right sign. So rev-vdW-DF2 missed our pass mark (0.2 eV and 25%, with differences under 50% off and 85% right in sign). RPBE met it. Trends between faces are barely tested. No measured case had a halogen, a precursor or a large ligand, or was on Mo or a silicide.", "In all 26 whole reactions that were checked against tabulated enthalpies (of metal halides, carbonyls and RuO₄), all four methods put the way from the gaseous precursor to the film too far uphill, by a mean 1.6 to 1.9 eV a molecule (47% to 57% of the mean size). Their spread doesn't show this error, and how it's shared among the steps is unknown.", "A random 162 steps were searched again on PET-MAD alone, about three times as hard and from another seed. In rev-vdW-DF2 its top was over 0.1 eV lower (about 14% of a typical barrier) in 24, and that much higher in 11. Only 10 of the lower ones were converged saddles that lead to the products, and those were at most 0.5 eV lower.", "As a test of the program alone, VASP made r²SCAN+rVV10 single points on the same structures for 1099 steps of smaller fragments without spin. Its barriers differed from our DFT code's by a mean 0.004 eV (0.6% of their mean size), and by at most 0.03."], "outcome": "The top is a saddle that was converged on DFT's forces, with a negative curvature along its mode. DFT relaxations from its two sides gave the structures before and after it. Those could stop at 0.05 eV/Å, so either may be a shelf and no true minimum.", "top_above_the_reactants_eV": {"r²SCAN+rVV10": 0.35, "optB88-vdW": 0.42, "RPBE": 0.36}, "reaction_energy_eV": {"r²SCAN+rVV10": -0.07, "optB88-vdW": -0.01, "RPBE": -0.31, "signs": "too near zero to tell"}, "rates": {"about": "By transition-state theory, at kT/h over the highest in free energy of the top and the two sides, with no tunnelling, diffusion or count of equivalent paths. Where two fragments meet, a constant is per site, and is to be multiplied by both coverages. The adsorbate's atoms vibrate harmonically on a rigid slab, with imaginary modes and those under 50 cm⁻¹ raised to that, which understates the entropy of what is loosely bound.", "°C": [200, 300, 400], "forward": {"rev-vdW-DF2_zero_point_change_to_the_top_eV": -0.08, "rev-vdW-DF2_prefactor_over_the_top_at_300_°C_per_s": "5.1e+12", "log10_rate_constant_per_s": {"rev-vdW-DF2": [9.0, 9.7, 10.2], "r²SCAN+rVV10": [9.8, 10.4, 10.8], "optB88-vdW": [9.1, 9.8, 10.3], "RPBE": [9.7, 10.3, 10.7], "range": [0.8, 0.7, 0.6], "range_without_RPBE": [0.8, 0.7, 0.6]}}, "backward": {"rev-vdW-DF2_zero_point_change_to_the_top_eV": -0.04, "rev-vdW-DF2_prefactor_over_the_top_at_300_°C_per_s": "1.1e+12", "log10_rate_constant_per_s": {"rev-vdW-DF2": [8.2, 8.9, 9.4], "r²SCAN+rVV10": [8.0, 8.7, 9.2], "optB88-vdW": [7.9, 8.6, 9.1], "RPBE": [5.3, 6.5, 7.3], "range": [2.9, 2.4, 2.1], "range_without_RPBE": [0.3, 0.3, 0.3]}}}, "in_rev-vdW-DF2": {"apart": {"Hf(NH3)CpCl2*": "Hf to 4 Hf and 1 N; C to 1 Hf; Cl to 1 Hf (×2)", "Hf(NH3)CpCl*": "Hf to 4 Hf and 1 N; C to 1 Hf; H to 1 Hf; Cl to 1 Hf", "Cl*": "Cl to 1 Hf"}, "along_the_path": {"before": {"eV_against_the_top_on_the_structures_mesh": -0.23, "parting_Hf1–Cl13_Å": 2.6, "bonded": "Hf to 4 Hf and 1 N; C to 1 Hf (×2); Cl to 1 Hf (×2)"}, "top": {"eV_against_the_top_on_the_structures_mesh": 0.0, "parting_Hf1–Cl13_Å": 3.22, "bonded": "Hf to 4 Hf and 1 N; C to 1 Hf (×2); Cl to 1 Hf; Cl to 2 Hf"}, "after": {"eV_against_the_top_on_the_structures_mesh": -0.49, "parting_Hf1–Cl13_Å": 4.82, "bonded": "Hf to 4 Hf and 1 N; C to 1 Hf; H to 1 Hf; Cl to 1 Hf (×2)"}}, "at_the_top": {"bonds_to_the_slab_Å": {"Hf1–N(s)": [2.28], "Hf1–Hf(s)": [3.15, 3.23, 3.27, 3.35], "C8–Hf(s)": [2.61], "C10–Hf(s)": [2.74], "Cl12–Hf(s)": [2.59], "Cl13–Hf(s)": [2.73, 2.97]}, "own_bonds_Å": {"Hf1–C2": 2.46, "Hf1–C4": 2.55, "C2–C4": 1.4, "Hf1–C6": 2.37, "C4–C6": 1.42, "Hf1–C8": 2.25, "C6–C8": 1.48, "Hf1–C10": 2.27, "C2–C10": 1.47, "C8–C10": 1.54, "Hf1–Cl12": 2.6, "Hf1–N14": 2.39}, "bader_charge_e": -0.9, "bader_charges_e": {"Hf1": 1.75, "C2": -0.16, "C4": -0.1, "C6": -0.21, "C10": -0.41, "Cl12": -0.73, "Cl13": -0.76, "N14": -1.08}, "work_function_eV": {"clean": 2.87, "with_it": 2.67}, "d_band_centre_of_the_bonded_atoms_when_clean_eV": 1.44, "largest_move_of_a_slab_atom_Å": 0.16, "wavenumbers_cm-1": "87i 56 59 71 94 120 124 133 135 157 167 184 213 227 256 271 294 319 340 526 540 551 614 659 691 701 750 805 829 853 888 946 1011 1043 1065 1124 1153 1175 1290 1376 1418 1564 1595 2852 2881 3091 3126 3132 3331 3427 3460", "structure_Å": "Hf1 0.00 0.00 2.27; C2 -1.78 0.58 3.85; H3 -1.93 1.59 4.23; C4 -1.11 -0.45 4.52; H5 -0.61 -0.34 5.49; C6 -1.03 -1.59 3.69; H7 -0.56 -2.54 3.95; C8 -1.79 -1.35 2.45; H9 -2.51 -2.11 2.10; C10 -2.25 0.11 2.54; H11 -3.25 0.40 2.19; Cl12 0.53 2.53 2.50; Cl13 2.23 -2.32 2.33; N14 1.83 0.24 3.79; H15 2.64 0.56 3.24; H16 1.65 0.95 4.50; H17 2.11 -0.64 4.22; Hf(s) 0.90 2.14 -0.03; Hf(s) 1.93 -0.97 -0.03; Hf(s) -2.20 1.11 -0.01; Hf(s) -1.18 -1.97 -0.01; N(s) -0.15 0.08 0.00; Hf(s) 2.87 -3.94 -0.08"}}, "run_times": ["a search for a fragment's poses with the learned potential PET-MAD (97 atoms): 503 s on 16 vCPUs (Intel Xeon).", "a search for a step's saddles with the learned potential PET-MAD (97 atoms): 722 s on 16 vCPUs (AMD EPYC).", "rev-vdW-DF2 search for a saddle and its ends in our DFT code, with the learned potential PET-MAD choosing the steps (97 atoms): 1,058 s on 16 vCPUs (AMD EPYC).", "rev-vdW-DF2 relaxation of a slab in our DFT code (80 atoms): 41 s on 16 vCPUs (AMD EPYC).", "rev-vdW-DF2 single point on a slab in our DFT code, with a search for lower electronic states, 3 runs (80 to 97 atoms): 50 to 641 s each on 16 vCPUs (AMD EPYC, Intel Xeon).", "r²SCAN+rVV10 single point on a slab in our DFT code, with a search for lower electronic states, 2 runs (80 to 97 atoms): 185 to 226 s each on 16 vCPUs (AMD EPYC).", "optB88-vdW single point on a slab in our DFT code, with a search for lower electronic states, 2 runs (80 to 97 atoms): 68 to 81 s each on 16 vCPUs (AMD EPYC).", "RPBE single point on a slab in our DFT code, with a search for lower electronic states, 2 runs (80 to 97 atoms): 60 to 82 s each on 16 vCPUs (AMD EPYC).", "searches for saddles and their ends with a learned potential, and not DFT (97 atoms): 20 s on one shared H100.", "rev-vdW-DF2 force constants of an adsorbate by finite differences in our DFT code, 3 runs (97 atoms): 910 to 2,874 s each on 16 vCPUs (AMD EPYC, Intel Xeon)."]}